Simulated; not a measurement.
{"step": "TaCpN* → TaN* + (Cp)*", "abbreviations": {"Cp": "cyclopentadienyl, C5H5"}, "face": "ε-TaN(10-11)", "about": "Part of a network of reactions for the thermal atomic layer deposition of TaN on itself. The slab was cut from the crystal at rev-vdW-DF2's lattice (a = 5.210, c = 2.913 Å), and is 9.2 Å thick, with its lowest 58% of atoms held and N outermost. In rev-vdW-DF2 it had the lowest surface energy of 12 endings with the film's own formula, of 4 low-index faces that aren't polar, each in its smallest cell. In rev-vdW-DF2's tests of this slab with Cl, CO and an adatom, a finer k-mesh than the energies' moved an energy of adsorption by up to 0.02 eV (0.7%), a wider cell (where the site was the same) by 0.006 eV (0.3%), and more held layers by 0.03 eV (1.1%), where the percentages are of those energies' mean size. Vibrations are taken on a rigid slab, so by the reduced mass the stretch of a bond to one of its N, other than H's, can be a quarter or more too low. The film is taken to be this form of the crystal, though it may grow in another, or be amorphous.", "method": "Plane-wave PAW DFT in our DFT code. rev-vdW-DF2 made the structures and vibrations, from starts that learned potentials proposed, and r²SCAN+rVV10, optB88-vdW and RPBE are single points on those structures. optB88-vdW is close kin to rev-vdW-DF2, so their agreement shows little, and RPBE has no dispersion, so it binds large fragments too weakly. A star marks what is adsorbed. Each fragment is alone in its cell on a clean face, where a film that grows is crowded and rough. Energies are electronic, with no zero-point energy unless they say so. The slab is Ta48N48, with its lowest 56 atoms held, in a cell of 1.12 nm² by 27.5 Å, with a dipole correction. Its k-mesh is 2×2 shifted for structures and 3×3 shifted for energies, which are extrapolated from a Gaussian smearing of 0.2 eV. Each energy had a search for lower electronic states. rev-vdW-DF2's also tested for a magnet, and the other methods have spin only where it found one. Wavenumbers are with the slab held still, so by the reduced mass the stretch of a bond to one of its atoms is too low, by up to about half where that atom is much the lighter. Reactants and products are each at their lowest found, and apart, from runs that aren't among those timed here. Atoms count as bonded within 1.22 times the sum of their covalent radii plus 0.1 Å, and hollows of different stacking aren't told apart.", "search": "The learned potential PET-MAD began 64 scans, and refined the lowest, which it also tried at 24 other places. Another learned potential climbed from 32 copies of the lowest tops. DFT tried 1 of the lowest paths, and a lower one may exist. Moves between sites and conformers are taken to be faster than the step. One calculator jumped between all these structures, which is the likely cause of any warning on its trajectory's energy.", "known_errors": ["Against 15 barriers of small molecules on Ru, Rh, Ir and NiAl, derived from measurements (three are those of functionals that match molecular beams, one of them RPBE), the mean absolute error was 0.41 eV (46% of the mean size) in rev-vdW-DF2, 0.50 (55%) in r²SCAN+rVV10, 0.35 (39%) in optB88-vdW and 0.16 (18%) in RPBE. On average rev-vdW-DF2 put the 7 from the gas 0.56 eV (77%) too low, the 5 splittings on the surface 0.29 eV (31%) too low and the 3 recombinations 0.28 eV (22%) too high. In rev-vdW-DF2, 29 differences between them of over 0.2 eV (0.87 on average) were 58% off, and 86% had the right sign. So rev-vdW-DF2 missed our pass mark (0.2 eV and 25%, with differences under 50% off and 85% right in sign). RPBE met it. Trends between faces are barely tested. No measured case had a halogen, a precursor or a large ligand, or was on Mo or a silicide.", "In all 26 whole reactions that were checked against tabulated enthalpies (of metal halides, carbonyls and RuO₄), all four methods put the way from the gaseous precursor to the film too far uphill, by a mean 1.6 to 1.9 eV a molecule (47% to 57% of the mean size). Their spread doesn't show this error, and how it's shared among the steps is unknown.", "A random 162 steps were searched again on PET-MAD alone, about three times as hard and from another seed. In rev-vdW-DF2 its top was over 0.1 eV lower (about 14% of a typical barrier) in 24, and that much higher in 11. Only 10 of the lower ones were converged saddles that lead to the products, and those were at most 0.5 eV lower.", "As a test of the program alone, VASP made r²SCAN+rVV10 single points on the same structures for 1099 steps of smaller fragments without spin. Its barriers differed from our DFT code's by a mean 0.004 eV (0.6% of their mean size), and by at most 0.03."], "outcome": "The top is a saddle that was converged on DFT's forces, with a negative curvature along its mode. DFT relaxations from its two sides gave the structures before and after it. Those could stop at 0.05 eV/Å, so either may be a shelf and no true minimum.", "top_above_the_reactants_eV": {"rev-vdW-DF2": 2.46, "r²SCAN+rVV10": 2.51, "optB88-vdW": 2.41, "RPBE": 2.93, "range": "0.52 eV, 20% of their mean size (0.10 eV without RPBE)"}, "reaction_energy_eV": {"rev-vdW-DF2": 0.73, "r²SCAN+rVV10": 0.65, "optB88-vdW": 0.69, "RPBE": 1.16, "range": "0.51 eV, 63% of their mean size (0.08 eV without RPBE)", "signs": "agree"}, "rates": {"about": "By transition-state theory, at kT/h over the highest in free energy of the top and the two sides, with no tunnelling, diffusion or count of equivalent paths. Where two fragments meet, a constant is per site, and is to be multiplied by both coverages. The adsorbate's atoms vibrate harmonically on a rigid slab, with imaginary modes and those under 50 cm⁻¹ raised to that, which understates the entropy of what is loosely bound.", "°C": [200, 300, 400], "forward": {"rev-vdW-DF2_zero_point_change_to_the_top_eV": -0.08, "rev-vdW-DF2_prefactor_over_the_top_at_300_°C_per_s": "5.1e+11", "log10_rate_constant_per_s": {"rev-vdW-DF2": [-13.6, -9.2, -6.1], "r²SCAN+rVV10": [-14.2, -9.7, -6.5], "optB88-vdW": [-13.1, -8.8, -5.7], "RPBE": [-18.6, -13.3, -9.6], "range": [5.5, 4.5, 3.9], "range_without_RPBE": [1.1, 0.9, 0.8]}}, "backward": {"rev-vdW-DF2_zero_point_change_to_the_top_eV": -0.03, "rev-vdW-DF2_prefactor_over_the_top_at_300_°C_per_s": "4.4e+12", "log10_rate_constant_per_s": {"rev-vdW-DF2": [-5.4, -2.3, 0.0], "r²SCAN+rVV10": [-6.9, -3.5, -1.1], "optB88-vdW": [-5.4, -2.2, 0.0], "RPBE": [-5.8, -2.6, -0.3], "range": [1.5, 1.3, 1.1], "range_without_RPBE": [1.5, 1.3, 1.1]}}}, "in_rev-vdW-DF2": {"apart": {"TaCpN*": "Ta to 2 N and 4 Ta; C to 1 Ta; N to 2 Ta", "TaN*": "Ta to 1 N and 4 Ta; N to 2 Ta", "(Cp)*": "C to 1 Ta (×2); C to 2 Ta; C to 3 Ta"}, "along_the_path": {"before": {"eV_against_the_top_on_the_structures_mesh": -2.02, "parting_Ta1–C10_Å": 2.19, "bonded": "Ta to 2 N and 4 Ta; C to 1 Ta (×2); C to 2 Ta; C to 3 Ta; H to 1 Ta; N to 2 Ta"}, "top": {"eV_against_the_top_on_the_structures_mesh": 0.0, "parting_Ta1–C10_Å": 3.17, "bonded": "Ta to 2 N and 4 Ta; C to 1 Ta (×2); C to 2 Ta; C to 3 Ta; H to 1 Ta; N to 1 Ta"}, "after": {"eV_against_the_top_on_the_structures_mesh": -1.5, "parting_Ta1–C10_Å": 3.88, "bonded": "Ta to 1 N and 4 Ta; C to 1 Ta (×2); C to 2 Ta; C to 3 Ta; H to 1 Ta; N to 2 Ta"}}, "at_the_top": {"bonds_to_the_slab_Å": {"Ta1–N(s)": [2.13, 2.72], "Ta1–Ta(s)": [2.56, 3.05, 3.49, 3.58], "C2–Ta(s)": [2.33], "C4–Ta(s)": [2.42, 2.47], "C6–Ta(s)": [2.57, 2.62, 2.69], "H7–Ta(s)": [2.25], "C8–Ta(s)": [2.36], "N12–Ta(s)": [1.97]}, "own_bonds_Å": {"C2–C4": 1.49, "C4–C6": 1.52, "C6–C8": 1.47, "C2–C10": 1.41, "C8–C10": 1.41, "Ta1–N12": 1.87}, "bader_charge_e": -1.24, "bader_charges_e": {"Ta1": 1.21, "C2": -0.25, "C4": -0.38, "C6": -0.35, "C8": -0.22, "C10": -0.07, "N12": -1.36}, "work_function_eV": {"clean": 4.28, "with_it": 3.88}, "d_band_centre_of_the_bonded_atoms_when_clean_eV": 0.9, "largest_move_of_a_slab_atom_Å": 0.2, "wavenumbers_cm-1": "65i 109 117 150 174 207 222 245 281 321 547 570 576 629 713 731 738 786 832 869 889 898 973 1029 1043 1053 1138 1185 1271 1362 1401 2654 2932 3031 3074 3094", "structure_Å": "Ta1 0.00 0.00 1.13; C2 3.90 -1.09 1.72; H3 4.39 -0.31 2.29; C4 4.64 -2.19 1.02; H5 5.67 -2.38 1.36; C6 3.68 -3.36 0.93; H7 4.03 -4.33 1.38; C8 2.41 -2.88 1.51; H9 1.60 -3.54 1.83; C10 2.61 -1.58 2.00; H11 1.88 -1.02 2.62; N12 -1.53 1.07 1.19; Ta(s) -0.10 -0.37 -1.40; Ta(s) 1.76 2.28 -0.83; N(s) 1.90 0.24 -0.80; Ta(s) -1.40 2.23 -0.39; Ta(s) -1.38 -2.84 -0.56; N(s) 0.22 -1.87 0.14; Ta(s) 4.00 -0.33 -0.47; Ta(s) 5.25 -2.93 -1.20; Ta(s) 1.79 -2.95 -0.76; Ta(s) 4.01 -5.50 -0.54"}}, "run_times": ["a search for a fragment's poses with the learned potential PET-MAD (108 atoms): 510 s on 16 vCPUs (AMD EPYC).", "a search for a step's saddles with the learned potential PET-MAD (108 atoms): 5,052 s on 16 vCPUs (Intel Xeon).", "rev-vdW-DF2 search for a saddle and its ends in our DFT code, with the learned potential PET-MAD choosing the steps, 2 runs (108 atoms): 1,446 to 3,422 s each on 16 vCPUs (AMD EPYC, Intel Xeon).", "rev-vdW-DF2 relaxation of a slab in our DFT code (96 atoms): 72 s on 16 vCPUs (AMD EPYC).", "rev-vdW-DF2 single point on a slab in our DFT code, with a search for lower electronic states, 3 runs (96 to 108 atoms): 88 to 1,181 s each on 16 vCPUs (AMD EPYC, Intel Xeon).", "r²SCAN+rVV10 single point on a slab in our DFT code, with a search for lower electronic states, 2 runs (96 to 108 atoms): 280 to 335 s each on 16 vCPUs (AMD EPYC).", "optB88-vdW single point on a slab in our DFT code, with a search for lower electronic states, 2 runs (96 to 108 atoms): 127 to 164 s each on 16 vCPUs (Intel Xeon).", "RPBE single point on a slab in our DFT code, with a search for lower electronic states, 2 runs (96 to 108 atoms): 99 to 103 s each on 16 vCPUs (AMD EPYC, Intel Xeon).", "searches for saddles and their ends with a learned potential, and not DFT (108 atoms): 38 s on one shared H100.", "rev-vdW-DF2 force constants of an adsorbate by finite differences in our DFT code, 2 runs (108 atoms): 1,318 to 1,868 s each on 16 vCPUs (AMD EPYC, Intel Xeon)."]}